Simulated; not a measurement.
{"formula": "Sc5Rh6Sn", "space_group": "Cmmm", "property": "orbital make-up of the electronic states", "method": {"name": "r²SCAN, with Löwdin's projections of the states", "program": "our DFT code", "known_error": "In our tests on 61 crystals, our DFT code and VASP agreed within 0.05 eV on a centre and 1 point on a share nine times in ten, but another choice of orbitals often changes a share by 10 to 60% of itself, and typically moves a centre by 0.1 eV, or by 0.3 for an early metal's d and 0.7 for a metal's p."}, "notes": ["Our DFT code projects the states on free atoms' orbitals, made orthogonal by Löwdin's method, and our own script averages over energy, so counts and shares are approximate.", "A shell's centre is the mean energy of the middle 80% of its filled states, over all its element's atoms, and its marks are the means around their 10% and 90% points. Its count includes its share of the bonds, so a formally empty shell has one too.", "Energies are from the Fermi level, and states are counted down to −12 eV, or −17 for Sc 3d, Sn 5s and Sn 5p. A shell may have gaps between its marks, so its centre is a mean and needn't be a level. Weight in a distant band can pull a mark far out, and the centre too.", "Densities of states are of both spins, and are converged to about 5%, except beside narrow peaks and in dips. Those at the Fermi level are averaged over about 0.1 eV, so beside a steep edge they take in its tail.", "The rest of the states lies in shells that aren't named, such as most elements' outer s, or in no orbital, as between the atoms. Most metals' empty p shells aren't projected on, so their neighbours' counts and shares take in part of that weight.", "The d shell of Sc is wide enough to take in part of the neighbours' states, so its weight in the filled states and at the Fermi level can be too high.", "These states are calculated without spin–orbit coupling, which would split Sn 5p."], "values": {"filled_shells": {"Sc 3d": {"electrons_per_atom": 1.8, "centre_eV": -2.85, "lower_mark_eV": -4.5, "upper_mark_eV": -0.8}, "Rh 4d": {"electrons_per_atom": 8.4, "centre_eV": -3.0, "lower_mark_eV": -4.3, "upper_mark_eV": -1.8}, "Sn 5s": {"electrons_per_atom": 1.3, "centre_eV": -8.81, "lower_mark_eV": -9.5, "upper_mark_eV": -3.4}, "Sn 5p": {"electrons_per_atom": 2.9, "centre_eV": -4.11, "lower_mark_eV": -5.7, "upper_mark_eV": -1.0}}, "states_at_the_fermi_level_per_eV_per_atom": 0.42, "mean_states_per_eV_per_atom_in_ranges_from_the_fermi_level": {"−1.5 to 0 eV": 0.35, "−0.3 to 0 eV": 0.3, "0 to 0.3 eV": 0.48, "0 to 1.5 eV": 0.76}, "shares_at_the_fermi_level_percent": {"Rh 4d": 50, "Sc 3d": 24, "Sn 5p": 9, "Sn 5s": 1, "the rest": 16}, "states_at_the_fermi_level_per_eV_per_atom_of_its_element": {"Sc 3d": 0.24, "Rh 4d": 0.41, "Sn 5s": 0.035, "Sn 5p": 0.47}}, "structure": {"cell": {"a": 4.545, "b": 13.632, "c": 6.388}, "sites": [["Sc", "2a", 0, 0, 0], ["Sc", "4i", 0, 0.3331, 0], ["Sc", "4j", 0, 0.3359, 0.5], ["Rh", "4l", 0, 0.5, 0.2457], ["Rh", "8n", 0, 0.1674, 0.25], ["Sn", "2d", 0, 0, 0.5]], "relaxed_in": "r²SCAN", "starting_structure": "a calculated one from the Alexandria database"}, "ground_state": {"method": "r²SCAN", "program": "our DFT code", "energy_above_hull_meV_per_atom": 11, "magnetic_order": "none"}, "notes_on_the_results": {"notes": ["Within 1.5 eV of the Fermi level the density of states, per eV and atom and averaged over about 0.1 eV, is highest (1.08) at the upper end of that range. Within 1.5 eV of the Fermi level it is lowest (0.21) at −0.25 eV."]}, "run_times": {"this_property": ["Our DFT code, r²SCAN single point with density of states (12 atoms, 384 k-points, 2,475-point k-mesh for the density of states): 54 s on 16 vCPUs (AMD EPYC)."]}}